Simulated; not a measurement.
{"material": "AlN with La on 33.3% of the cation sites, as a (0001) film at -3% biaxial strain", "series": ["AlN with 16 X on cation sites, in a cell of 48 formula units, as a film at -3% strain: the element X changes", "AlN with n La on cation sites, in a cell of 48 formula units, as a film at -3% strain: the number n changes", "AlN with 16 La on cation sites, in a cell of 48 formula units, as a film: the strain changes"], "method": "Plane-wave PAW DFT in our DFT code, with static nuclei, in a neutral periodic cell of 48 formula units, Al32La16N48. Structures were searched with the learned potential PET-MAD, which also proposed the steps, and relaxed on r²SCAN+rVV10's forces at the k-point (¼, ¼, ¼). Values in r²SCAN, PBEsol and LDA are each relaxed again in that functional, on its own lattice, and HSE06's are single points on the r²SCAN+rVV10 structures. Energies, gaps and charges are taken on four k-points that include Γ, after a search for lower electronic states, which also tries spin in the main method, and in the others if the gap is narrow. A gap is between the last filled and the first empty level there, a defect's included. The smooth cutoff is centred at 570 eV, or 510 eV in HSE06. The film is a bulk cell with no surfaces, whose plane is held at this strain from the same composition's stress-free wurtzite phase (positive is tensile). Its height is free. The cations are in one fixed quasi-random arrangement. Coordinations are Hoppe's effective ones, with their weighted bond lengths. The layered structure is the wurtzite's own cell, relaxed with each column's mean buckling held at zero, so it needn't be a minimum. Two cells' levels are lined up by the mean electrostatic potential at their N atoms. There is no vibrational, surface or interface energy.", "known_errors": ["The checks against measurements give mean differences, for r²SCAN+rVV10 unless another method is named. Our marks were set beforehand. A value's is in brackets, and changes between compositions or stresses have to be within 50% of their size, with 80% going the right way.", "The lattice constant a, against AlScN and GaScN films: 0.8% off on 13 values (mark 1%); the changes are 31% off; 9 of 9 go the right way. This met our marks.", "The ratio c/a, against AlScN, AlBN, GaScN and ZnMgO films: 0.9% off on 20 values (mark 1.5%); the changes are 33% off; 12 of 12 go the right way. This met our marks.", "The HSE06 gap, against AlScN, AlBN, AlYN and ZnMgO films: 12% off on 13 values (mark 10%); the changes are 39% off; 7 of 8 go the right way. This missed our marks.", "The dopant's share past which rock salt is lower than wurtzite, against where it first appears in films: 33% off on 4 values (mark 25%). This missed our marks. It's 49% against 35 to 40% in AlScN, 37% against 58% in ZnMgO, and 19% against 30% in AlCrN.", "Other dopants weren't checked, nor the effects of vacancies or strain.", "VASP's r²SCAN+rVV10 differs by 1% on 7 energies (of 339 meV per formula unit on average).", "In undoped crystals, on 33 energies (of 350 meV per formula unit on average), the differences from the RPA are 3% for r²SCAN+rVV10, 5% for r²SCAN, 9% for PBEsol, 6% for LDA and 4% for HSE06.", "A doped cell's stress-free phases are searched twice, the second time harder. So a lower form may remain.", "Another quasi-random arrangement of the dopants changed 36 energies between phases by 5% on average, and 27 meV per formula unit at most."], "changes": {"from": "AlN with La on 33.3% of the cation sites, as a (0001) film at 0% biaxial strain", "the wurtzite phase's gap, in eV": {"r²SCAN+rVV10": 0.15, "r²SCAN": 0.14, "PBEsol": 0.13, "LDA": 0.14, "HSE06": 0.15, "methods_agree_on_the_sign": "yes"}, "the wurtzite phase's last filled and first empty levels, in eV": {"HSE06": [-0.01, 0.13]}}, "phases": {"wurtzite": {"search": "PET-MAD relaxed 17 starts, of which 16 kept this phase, and r²SCAN+rVV10 refined 1.", "r²SCAN+rVV10": {"a_A": 3.276, "c_A": 5.544, "c_over_a": 1.692, "mean_u": 0.3725, "least_and_most_buckling_of_a_column_A": [0.3, 0.99], "volume_per_cation_site_A3": 25.77, "by_element": {"Al": {"coordination": 3.9, "bond_A": 1.909, "bader_charge_e": 2.47}, "La": {"coordination": 4.0, "bond_A": 2.359, "bader_charge_e": 1.78}, "N": {"coordination": 2.9, "bond_A": 1.934, "bader_charge_e": -2.24}}, "mean_stress_in_the_plane_GPa": -7.5}, "r²SCAN": {"a_A": 3.285, "c_A": 5.556}, "PBEsol": {"a_A": 3.275, "c_A": 5.532}, "LDA": {"a_A": 3.247, "c_A": 5.49}, "gap_eV": {"r²SCAN+rVV10": 2.29, "r²SCAN": 2.31, "PBEsol": 1.85, "LDA": 1.89, "HSE06": 3.05}}, "layered hexagonal (held flat)": {"not_found": "In r²SCAN+rVV10 it distorted past our own limit of 0.40 Å rms. It ended 0.49 Å rms from that lattice's sites. That end lies at +318.3 meV per formula unit from the wurtzite phase."}}, "r²SCAN+rVV10_structure_of_the_wurtzite_phase": {"cell_A": [[9.828, 0.0, 0.0], [0.0, 11.349, 0.0], [0.0, 0.0, 11.088]], "fractional_positions": {"Al": "0.9926 0.0262 0.9781; 0.1661 0.2440 0.9948; 0.9966 0.1511 0.2231; 0.9973 0.0208 0.4976; 0.1432 0.2626 0.5010; 0.9877 0.1699 0.7377; 0.1528 0.4105 0.7525; 0.9965 0.6796 0.2878; 0.1656 0.9366 0.2744; 0.9903 0.5038 0.5270; 0.9819 0.6679 0.7551; 0.1502 0.9186 0.7543; 0.3303 0.1704 0.2612; 0.5112 0.4069 0.2488; 0.5300 0.2538 0.4505; 0.3216 0.4923 0.0115; 0.4891 0.7419 0.9912; 0.5264 0.9225 0.2596; 0.5280 0.7492 0.5057; 0.5113 0.9016 0.7335; 0.8171 0.2441 0.9521; 0.6851 0.1492 0.2597; 0.6929 0.9909 0.4885; 0.8386 0.2491 0.5071; 0.6705 0.1517 0.7080; 0.8314 0.4150 0.7292; 0.6391 0.5022 0.9802; 0.8550 0.9208 0.2633; 0.6913 0.5067 0.5098; 0.8370 0.7535 0.5168; 0.6720 0.6694 0.7340; 0.8404 0.9240 0.7331", "La": "0.1498 0.4005 0.2599; 0.9681 0.4784 0.9973; 0.1077 0.7686 0.0295; 0.1708 0.7714 0.5104; 0.3310 0.9836 0.0201; 0.5178 0.2667 0.0300; 0.3702 0.0244 0.4918; 0.3268 0.1616 0.7452; 0.5302 0.3868 0.7512; 0.3515 0.6721 0.2381; 0.3533 0.4755 0.5046; 0.3403 0.6667 0.7742; 0.6581 0.0095 0.9953; 0.8168 0.3957 0.2712; 0.7879 0.7663 0.9946; 0.6807 0.6654 0.2595", "N": "0.0089 0.9941 0.1766; 0.1647 0.2116 0.1657; 0.9912 0.1801 0.4227; 0.1337 0.4229 0.4652; 0.9994 0.0108 0.6757; 0.1299 0.2587 0.6739; 0.9946 0.1844 0.9182; 0.1775 0.4013 0.9367; 0.9778 0.5371 0.2069; 0.1530 0.7719 0.2576; 0.9775 0.6571 0.4583; 0.1551 0.9657 0.4357; 0.9949 0.5023 0.7070; 0.1337 0.7580 0.7282; 0.9596 0.6585 0.9207; 0.1395 0.9471 0.9195; 0.3500 0.0031 0.2449; 0.5160 0.2344 0.2458; 0.3188 0.2307 0.4217; 0.5697 0.4182 0.4090; 0.3292 0.9569 0.6967; 0.5168 0.2157 0.6212; 0.3294 0.1719 0.9532; 0.4742 0.4373 0.9436; 0.3509 0.4616 0.1827; 0.5265 0.7962 0.1471; 0.3712 0.6753 0.4518; 0.5497 0.8957 0.4253; 0.3164 0.4735 0.7073; 0.5281 0.7530 0.6709; 0.3193 0.6619 0.0010; 0.5066 0.8809 0.9009; 0.6901 0.9952 0.2174; 0.8268 0.2159 0.1467; 0.6944 0.1587 0.4310; 0.8414 0.4126 0.4840; 0.6730 0.9907 0.6669; 0.8285 0.2457 0.6785; 0.6578 0.1764 0.8772; 0.7735 0.4007 0.9012; 0.6462 0.4801 0.1488; 0.8666 0.7692 0.2053; 0.6862 0.6658 0.4665; 0.8563 0.9153 0.4445; 0.6887 0.5151 0.6756; 0.8330 0.7583 0.6934; 0.6212 0.6491 0.9062; 0.8511 0.9449 0.9043"}}, "run_times": ["one phase's search with PET-MAD, and its r²SCAN+rVV10 relaxations in our DFT code (96 atoms): 301 s on 4 vCPUs (AMD EPYC).", "one phase's search with PET-MAD, and its r²SCAN+rVV10 relaxations in our DFT code (96 atoms): 223 s on 8 vCPUs (AMD EPYC).", "one phase's r²SCAN+rVV10 relaxations in our DFT code as a clamped film, with starts and steps from PET-MAD (96 atoms): 385 s on 8 vCPUs (Intel Xeon).", "one route's r²SCAN+rVV10 relaxations and elastic bands in our DFT code, with starts and steps from PET-MAD (96 atoms): 1,053 s on 8 vCPUs (Intel Xeon).", "r²SCAN+rVV10 single points in our DFT code, with a search for lower electronic states and Bader charges (96 atoms): 268 s on 8 vCPUs (Intel Xeon).", "the phases, bands and saddle relaxed again in r²SCAN, in our DFT code, with steps from PET-MAD (96 atoms): 286 s on 8 vCPUs (Intel Xeon).", "r²SCAN single points in our DFT code, with a search for lower electronic states (96 atoms): 25 s on 8 vCPUs (Intel Xeon).", "the phases, bands and saddle relaxed again in PBEsol, in our DFT code, with steps from PET-MAD (96 atoms): 210 s on 8 vCPUs (Intel Xeon).", "PBEsol single points in our DFT code, with a search for lower electronic states (96 atoms): 23 s on 8 vCPUs (AMD EPYC).", "the phases, bands and saddle relaxed again in LDA, in our DFT code, with steps from PET-MAD (96 atoms): 314 s on 8 vCPUs (Intel Xeon).", "LDA single points in our DFT code, with a search for lower electronic states (96 atoms): 17 s on 8 vCPUs (AMD EPYC).", "HSE06 single points in our DFT code, with a search for lower electronic states (96 atoms): 374 s on 16 vCPUs (AMD EPYC 9755)."]}